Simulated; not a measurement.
{"formula": "Ni2Fe3Sn(PO4)6", "space_group": "R3", "property": "surface energy and work function", "of": {"face": "(0 0 0 1)", "terminations": ["Fe (out of FeO3), with Ni at 0.54 Å, 3 O (out of FeO3) at 0.92 Å and 3 O at 1.97 Å beneath it as cut", "Fe (out of FeO3), with 3 O (out of FeO3) at 0.91 Å and 3 O at 1.94 Å beneath it as cut"]}, "method": {"name": "r²SCAN on a slab", "program": "dft", "known_error": "In our r²SCAN tests on four faces of Fe and Ni, work functions were 0.25 to 1.0 eV too low, and Fe's mean surface energy matched measurement; other magnets' are untested."}, "notes": ["The slab was started in the crystal's magnetic order, and no other was tried at the face.", "The surface stress is rough: in our test on one face of a metal, it went from 0.8 to 1.9 N/m with the mesh and the thickness.", "The moments are sizes, for each element's outermost atoms, however deep those lie. Each is within a sphere whose radius is about 0.4 of its atom's shortest bond, so a change in that bond at the face changes the value by that alone.", "The cut isn't flat, but goes round some atoms.", "The cut breaks 9.5 Fe–O (2.04 to 2.05 Å) and 4.7 Ni–O (2.18 Å) bonds per nm², for the two new faces together.", "The slab's two sides differ, so its energy and stress are their means, and any pair of numbers is in the order of the terminations.", "In r²SCAN+U (U = 2.4 eV on Ni and 2.5 eV on Fe) the crystal is a metal. Here it's relaxed and cut without the U, which our slabs keep only for closed shells, or for magnets with a clear gap. The slab's d or f electrons may still have settled in other orbitals than the crystal's, which isn't checked directly.", "The slab's atoms weren't shaken in DFT, so any distortion that orders the orbitals at the face may have been missed. In our tests with a U on six faces whose ions have a choice of orbitals, shaking lowered two surface energies, by 12 and 23%.", "The slab is bare and stoichiometric. A learned potential (PET-OMat) chose its cut and starting positions, from which r²SCAN relaxed it, with its middle held. A reconstruction may have been missed, and no other thickness was tried.", "The values leave out spin–orbit coupling.", "The remaining notes are on the crystal's structure and ground state.", "Without a U, r²SCAN can turn an insulating oxide or halide with moments into a metal.", "r²SCAN can give a metal moments that are too large, or that the real one lacks, and can choose the wrong order."], "caution": "Some of these results are doubtful; see the notes after them.", "values": {"mean_surface_energy_J_per_m2": 0.84, "work_function_eV": [5.72, 7.99], "mean_tensile_surface_stress_averaged_over_directions_N_per_m": -0.3, "outer_atoms_move_out_from_slab_middle_A": [{"Fe": -1.28}, {"Fe": -1.53}], "moment_within_spheres_of_topmost_atoms_μB": [{"Fe": 3.78, "Ni": 1.55}, {"Fe": 3.16, "Ni": 1.77}], "their_moment_within_spheres_in_the_crystal_μB": [{"Fe": 3.72, "Ni": 1.71}, {"Fe": 3.83, "Ni": 1.7}]}, "structure": {"cell": {"a": 8.558, "c": 20.415}, "sites": [["Ni", "3a", 0, 0, 0.0003], ["Ni", "3a", 0, 0, 0.4953], ["Fe", "3a", 0, 0, 0.1408], ["Fe", "3a", 0, 0, 0.3518], ["Fe", "3a", 0, 0, 0.6405], ["Sn", "3a", 0, 0, 0.8541], ["P", "9b", 0.0055, 0.2972, 0.2464], ["P", "9b", 0.0342, 0.6671, 0.4121], ["O", "9b", 0.0078, 0.8002, 0.8084], ["O", "9b", 0.0123, 0.834, 0.4211], ["O", "9b", 0.0167, 0.2035, 0.3073], ["O", "9b", 0.0182, 0.1849, 0.9232], ["O", "9b", 0.1379, 0.4684, 0.851], ["O", "9b", 0.1429, 0.6738, 0.3521], ["O", "9b", 0.1691, 0.6823, 0.7371], ["O", "9b", 0.1689, 0.4891, 0.237]], "relaxed_in": "r²SCAN", "starting_structure": "a calculated one from the Materials Project", "slab": {"atoms": 72, "thickness_A": 13.6, "surface_cell": {"a": 8.56, "b": 8.56, "gamma": 120.0}}}, "ground_state": {"method": "r²SCAN", "program": "dft", "energy_above_hull_meV_per_atom": 44, "magnetic_order": "ferromagnetic", "kind_of_order_is_decided_in_this_method": false}, "notes_on_the_results": {"notes": ["Those differ slightly, which adds to the error of any difference between the runs, and can by itself fail a check.", "Relaxing moves Fe atoms by up to 1.5 Å, so the values are of a face that has rearranged, and may no longer end as it was cut.", "The remaining notes are on the crystal's structure and ground state.", "The magnetic order is undecided, since the lowest states are too close to rank with confidence.", "The ground state's Fermi level lies about 0.2 eV below a gap of about 1.6 eV, with 1 hole between them for every 36 atoms. A functional without exact exchange, or a high symmetry, can spread out a carrier that the real crystal traps."]}, "run_times": {"this_property": ["The learned potential PET-OMat, first guess at the structure, which DFT may not use (36 atoms): 15 s on 4 vCPUs (AMD EPYC).", "The learned potential PET-OMat, screening and relaxations of candidate slabs, 5 runs: from 10 s (at most 96 atoms) to 21 min (at most 185 atoms, 12 faces) on 16 vCPUs (AMD EPYC), summing to 34 min.", "r²SCAN relaxation in a fixed cell, 2 runs (spin-polarised, cell with vacuum, 7 steps): 4.0 min (72 atoms, 25 k-points) and 8.3 min (108 atoms, 20 k-points) on 16 vCPUs (AMD EPYC).", "r²SCAN single point, 5 runs (spin-polarised): from 3.8 min (36 atoms, 490 k-points) to 13 min (36 atoms, 560 k-points) on 16 vCPUs, summing to 39 min.", "r²SCAN single point with band energies (72 atoms, 49 k-points, bands at 20 k-points, spin-polarised, cell with vacuum): 6.5 min on 16 vCPUs (AMD EPYC).", "r²SCAN relaxation in a fixed cell, with its SCF unconverged (72 atoms, 25 k-points, spin-polarised, cell with vacuum): 11 min on 16 vCPUs (AMD EPYC).", "r²SCAN relaxation in a fixed cell (72 atoms, 25 k-points, spin-polarised, cell with vacuum, 13 steps): 87 min on 32 vCPUs (Intel Xeon).", "r²SCAN relaxation in a fixed cell (72 atoms, 25 k-points, spin-polarised, cell with vacuum, 10 steps): 24 min on 16 vCPUs (AMD EPYC).", "r²SCAN single point, 2 runs (72 atoms, 49 k-points, spin-polarised, cell with vacuum): 8.9 to 11 min each on 16 vCPUs (AMD EPYC).", "r²SCAN single point with band energies (72 atoms, 49 k-points, bands at 8 k-points, spin-polarised, cell with vacuum): 12 min on 16 vCPUs (AMD EPYC).", "Together these used 89 vCPU-hours.", "These runs were for 4 cuts of its faces together."]}}